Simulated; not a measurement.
{"subject": "Segregation of C as an interstitial to the metastable form of the coincidence interface of Al3Sc(111) with N-terminated wurtzite AlN(000-1)", "series": ["Guests as interstitials at the metastable form of the coincidence interface of Al3Sc(111) with N-terminated wurtzite AlN(000-1), in which the guest changes", "C as an interstitial at the interfaces of Al3Sc (L12), in which the other material or the faces that meet changes"], "method": "Plane-wave PAW r²SCAN, at a cutoff of 510 eV, with no spin–orbit coupling, zero-point energy or entropy. The periodic cell has 212 sites and one guest for every 1.16 nm² of the interface, 11.6 Å from its images. Its size is fixed, and its second interface, whose atoms are held, is 16.5 Å away across the Al3Sc. The learned potential PET-MAD proposed forms at the interface from 66 starts. r²SCAN relaxed 6 of those forms, mostly the likeliest to be lowest. The perfect crystal, in a cell of 108 sites, was searched likewise. Throughout, the perfect crystal included, the guest is an added atom. It may prefer another sort of site, which isn't compared here. A guest beside a vacancy wasn't tried, and a large one may lie lower there. Nor was it tried on the sites of the AlN or inside that, where it may lie lower. Relaxations ran to 0.015 eV/Å, looser than the program's default, on 4 k-points with a Gaussian smearing of 0.25 eV. Each energy is a single point on 20 k-points, at a smearing of 0.15 eV, with a search for lower electronic states, extrapolated to no smearing. In those the program solves a few k-points and interpolates to the rest, which isn't its default, and the search's trials take a coarser mesh. The other cells' meshes are about as dense. The other methods are such single points on r²SCAN's lowest structures, scaled to their own volume of Al3Sc: PBEsol (480 eV, lengths × 0.9961) and RPBE (480 eV, lengths × 1.0128). Neighbours are an element's atoms up to 1.25 times as far as its nearest. A Bader charge is left out where the program warned that the basins are ill-defined. A segregation energy is a form's energy less that of the guest's lowest form in the perfect crystal, so a negative one means that the interface binds it. Whether the guest would dissolve or precipitate isn't tested.", "known_errors": "In our tests on 6 cases at interfaces, twice the area moved the lowest segregation energy by 0.04 eV on average (8% of the mean size, and at most 0.11 eV), and the change in the work of separation by 0.07 eV on average (8% of the mean size, and at most 0.18 eV). Harder searches on other potentials found a form over 0.05 eV lower, in the bulk or at the interface, in none of 20 random cases, and on the faces in 4 of 20. None of those tests had a compound wire or SiO2. An added guest in a conducting compound has many forms. ", "lab_check": "Too few measurements could be compared to pass or fail our segregation energies at interfaces. Against the only one, a loosely measured enthalpy at Al's interface with Al₂O₃, r²SCAN bound the guest too weakly, by 57% of the measured size.", "clean_interface": {"method": "r²SCAN", "surface_cells_of_wire_and_partner": [4, 13], "angle_between_their_shortest_lattice_vectors_deg": 13.9, "wire_strain_percent": 0, "partner_principal_strains_percent": [3.2, 3.2], "wire_thickness_A": 16.5, "partner_thickness_A": 10.2, "wire_atoms_in_a_full_layer": 16, "wire_atoms_added_at_the_interface": 12, "wires_outer_layers": [{"atoms": 13, "spacing_from_the_partners_first_layer_A": 1.98}], "pairs_across_the_interface": {"Al-Al": {"shortest_A": 2.92}, "Al-N": {"shortest_A": 1.94, "within_2.3_A": {"pairs_per_nm2": 7.8, "mean_A": 1.95}}, "Sc-Al": {"shortest_A": 3.03, "within_3.49_A": {"pairs_per_nm2": 10.4, "mean_A": 3.23}}, "Sc-N": {"shortest_A": 2.09, "within_2.89_A": {"pairs_per_nm2": 3.5, "mean_A": 2.12}}}, "work_of_separation_J_m2": 3.6, "parted_face": "The faces keep the interface's own arrangement or number of atoms, so they aren't both perfect.", "work_of_adhesion_against_a_perfect_face_J_m2": 3.08, "work_of_parting_one_layer_within_the_wire_J_m2": 1.9, "found_by": "learned potentials' searches over translations and the number of the wire's formula units, with the lowest forms relaxed in r²SCAN. The orientation and termination were chosen, and the interface was kept sharp.", "antisites": "The clean interface already has Al on a site of the crystal's Sc (0.9 Å from the plane). Sites here are named by their atoms in the clean cell. So a guest or vacancy in such an atom's place is really on the other sublattice, and its binding includes that antisite's removal, while the other element in its place restores the crystal's order."}, "doubts": ["Some of these results are doubtful; see the notes after them."], "in_the_perfect_crystal": [{"form": "interstitial", "r²SCAN": {"nearest_site_of_the_clean_cell_A": 2.04, "guest_to_neighbours_A": {"Al": [2.03, 2.03, 2.03, 2.03], "Sc": [2.17, 2.17]}, "guest_Voronoi_volume_A3": 8.9, "largest_move_of_the_host_A": 0.13, "guest_Bader_charge_e": -3.26}}], "at_the_interface": [{"form": "interstitial, 1.9 Å from the plane", "such_places_per_nm2": 0.86, "r²SCAN": {"nearest_site_of_the_clean_cell_A": 1.99, "guest_to_neighbours_A": {"Al": [1.98, 2.07, 2.09], "Sc": [2.24, 2.26, 2.43]}, "guest_Voronoi_volume_A3": 10.6, "largest_move_of_the_host_A": 0.34, "guest_Bader_charge_e": -2.98, "segregation_energy_eV": -1.68}}, {"form": "interstitial, 1.9 Å from the plane", "such_places_per_nm2": 0.86, "r²SCAN": {"nearest_site_of_the_clean_cell_A": 1.91, "guest_to_neighbours_A": {"Al": [2.0, 2.05, 2.09, 2.11], "Sc": [2.23, 2.49]}, "guest_Voronoi_volume_A3": 10.3, "largest_move_of_the_host_A": 0.17, "guest_Bader_charge_e": -3.14, "segregation_energy_eV": -1.41}}, {"form": "interstitial, 2.0 Å from the plane", "such_places_per_nm2": 0.86, "r²SCAN": {"nearest_site_of_the_clean_cell_A": 1.61, "guest_to_neighbours_A": {"Al": [2.03, 2.12], "Sc": [2.16, 2.18, 2.18]}, "guest_Voronoi_volume_A3": 12.7, "largest_move_of_the_host_A": 0.43, "segregation_energy_eV": -1.39}}, {"form": "interstitial, 1.9 Å from the plane", "such_places_per_nm2": 0.86, "r²SCAN": {"nearest_site_of_the_clean_cell_A": 1.99, "guest_to_neighbours_A": {"Al": [2.0, 2.05, 2.06, 2.09], "Sc": [2.22, 2.39]}, "guest_Voronoi_volume_A3": 9.9, "largest_move_of_the_host_A": 0.22, "guest_Bader_charge_e": -3.3, "segregation_energy_eV": -1.15}}, {"form": "interstitial, 1.9 Å from the plane", "such_places_per_nm2": 0.86, "r²SCAN": {"nearest_site_of_the_clean_cell_A": 1.83, "guest_to_neighbours_A": {"Al": [2.01, 2.05, 2.09], "Sc": [2.17, 2.2]}, "guest_Voronoi_volume_A3": 12.0, "largest_move_of_the_host_A": 0.25, "guest_Bader_charge_e": -2.92, "segregation_energy_eV": -1.08}}, {"form": "interstitial, 1.8 Å from the plane", "such_places_per_nm2": 0.86, "r²SCAN": {"nearest_site_of_the_clean_cell_A": 1.96, "guest_to_neighbours_A": {"Al": [2.01, 2.02, 2.07, 2.1, 2.11], "Sc": [2.55]}, "guest_Voronoi_volume_A3": 10.0, "largest_move_of_the_host_A": 0.52, "guest_Bader_charge_e": -3.42, "segregation_energy_eV": -0.94}}], "lowest_form": {"segregation_energy_eV": {"r²SCAN": -1.68, "PBEsol": -1.51, "RPBE": -1.44}, "agreement": "The methods agree on the sign. In r²SCAN, PBEsol and RPBE the interface binds the guest. They span 0.24 eV, or 14% of the largest."}, "cohesion": {"method": "The cell is parted between its two materials by 13 Å of vacuum, with a dipole correction, and relaxed. The change in the work of separation is the guest's energy on the faces less that in its lowest form at the interface (Rice and Wang's measure), so a positive one strengthens it and a negative one embrittles it. This is ideal brittle parting, with no plasticity, and it matters only as far as the guest gathers there. r²SCAN relaxed 15 of the potential's forms on the faces. The two materials stay joined at the cell's second interface.", "lab_check": "This sort missed its lab check, of the sign of a guest's effect on adhesion. With the guest in the lowest form that counted on either face, r²SCAN (in some cases r²SCAN+rVV10) had the right sign in 12 of 13 cases where it lowers a measured adhesion, and in 6 of 11 where it raises one (3 of 11 before we found values on oxides' faces unsound, and stopped counting them). With the guest kept on the wire's face those were 9 of 13 and 9 of 11. Most of the measurements are loose, and a bare face can be far more reactive than a real one.", "doubts": ["Some of these results are doubtful; see the notes after them."], "with_the_guest_on_the_face_of_the_wire": {"form": "added, in the outermost plane of the face of Al3Sc", "r²SCAN": {"guest_to_neighbours_A": {"Al": [2.0, 2.03], "Sc": [2.13, 2.22, 2.59]}, "largest_move_of_the_host_A": 1.71, "guest_Bader_charge_e": -2.62, "change_in_work_function_eV": 0.14, "segregation_energy_eV": -1.57}, "change_in_work_of_separation_eV_per_guest": {"r²SCAN": 0.11, "PBEsol": 0.08, "RPBE": 0.05}, "at_this_coverage": {"r²SCAN": {"J_m2": 0.02, "percent_of_the_clean_work": 0.4}}, "agreement": "In r²SCAN and PBEsol it raises the work of this parting, which isn't the easiest. In RPBE the value is within 0.05 eV of zero. They span 0.06 eV, or 55% of the largest."}, "with_the_guest_on_the_face_of_the_other_material": {"form": "added, 0.3 Å beyond the outermost plane of the face of AlN", "r²SCAN": {"guest_to_neighbours_A": {"N": [1.37, 1.39, 1.43]}, "largest_move_of_the_host_A": 0.65, "guest_Bader_charge_e": 1.14, "change_in_work_function_eV": 0.42, "segregation_energy_eV": -2.02}, "change_in_work_of_separation_eV_per_guest": {"r²SCAN": -0.35, "PBEsol": -1.44, "RPBE": -0.96}, "at_this_coverage": {"r²SCAN": {"J_m2": -0.05, "percent_of_the_clean_work": -1.3}}, "agreement": "The methods agree on the sign. In r²SCAN, PBEsol and RPBE it lowers the work of separation of the interface. They span 1.09 eV, or 76% of the largest."}, "notes_on_the_results": {"doubts": ["In r²SCAN, PBEsol and RPBE, on the faces, the cell without the guest is magnetic, and the guest can change its moments.", "The clean Al3Sc parts more easily within itself, so this isn't where the joint would break, and its own atoms may also gain by staying on the other face.", "So its faces are metastable, and the value of a guest that disturbs them is unsure by up to about 1.0 eV."]}}, "structure": {"about": "The lowest form at the interface, relaxed in r²SCAN, in Å, from the guest outwards. The interface is normal to z.", "cell": [[11.558, 0.0, 0.0], [-5.779, 10.01, 0.0], [0.389, -1.811, 26.69]], "atoms": "C 0.00 0.00 0.00; Al 1.39 0.90 1.09; Al -1.25 -0.81 -1.44; Al 1.52 -0.49 -1.34; Sc 0.35 -2.05 0.84; Sc -2.06 0.35 0.86; Sc 0.07 2.11 -1.20; N 1.13 0.87 2.98; Al -0.22 -0.41 3.47; N -2.00 0.10 2.94; Al -0.06 -3.19 -1.64; Al -1.39 3.24 1.05; N 0.26 -2.19 2.96; Al -2.82 2.07 -1.32; Al 3.33 -1.38 1.04; Al 2.95 2.04 -1.27; Al -1.36 1.15 -3.69; Sc 0.10 -1.35 -3.88; Al 1.48 1.18 -3.67; Al 1.83 3.67 0.94; Al -3.99 -0.51 -1.34; Sc -2.84 -3.12 0.56; Sc 2.91 -2.97 -1.40; Al 0.66 2.65 3.46; N -1.12 3.16 2.99; Al 4.21 1.36 1.01; Al 2.92 0.33 3.48; Al 4.37 -0.46 -1.36; Al -2.45 1.89 3.49; N 3.36 -1.47 2.99; Al 2.02 -2.72 3.51; Al -2.80 -1.39 -3.75; Al -3.32 -1.22 3.37; Al 2.96 -1.33 -3.75; Al -1.10 -3.49 3.36; N -2.87 -3.01 2.74; Al -1.39 4.65 -1.39; Al -4.19 2.68 1.02; N 2.02 3.89 2.86; Al 1.52 4.82 -1.38; Al 0.07 3.71 -3.72; Al 2.55 -4.59 1.05; N -0.21 -0.41 5.37; N 4.25 1.61 2.92; Al -1.45 -3.83 -3.79; Al 1.50 -3.84 -3.80; N -4.22 2.41 2.94; Al -4.25 1.19 -3.70; Al 4.40 1.20 -3.70; N -5.11 -0.69 2.86; N 2.45 -4.51 3.01; Sc -2.82 3.69 -3.72; Sc 2.93 3.66 -3.74; N 0.68 2.67 5.36; Al 1.11 0.88 5.89; Al 0.06 0.36 -6.13; N 2.91 0.34 5.41; Sc -5.71 1.98 -1.29; N -2.44 1.88 5.38; Al -2.00 0.07 5.88; Al 0.21 -2.22 5.86; Al 6.20 -0.79 0.92; N -3.32 -1.22 5.30; N 2.02 -2.73 5.43; Al -4.37 4.54 -1.33; N -1.11 -3.51 5.30; Al 5.13 -1.99 3.47; Al -5.53 1.11 3.43; Al -1.38 -2.17 -6.16; Al 1.52 -2.17 -6.16; Sc -2.82 0.34 -6.10; Sc 2.95 0.35 -6.08; Al -1.10 3.16 5.90; Al 5.98 -2.86 -1.52; Al -1.38 2.84 -6.10; Sc 5.51 -4.04 0.89; Al 1.49 2.84 -6.11; Al 4.42 -3.80 -3.77; Al 3.36 -1.45 5.94; Sc 5.86 -1.26 -3.76; Al -4.66 4.20 3.48; Al -2.87 -3.00 5.87; N 5.57 -3.78 2.98; Al 2.02 3.93 5.89; Al 4.26 1.64 5.87; Al 4.22 -5.05 3.50; Al -4.22 2.40 5.90; N 5.13 -1.96 5.40; N -5.53 1.10 5.34; Al -5.74 3.69 -3.73; Al -4.28 -2.16 -6.13; Al -5.07 -0.69 5.88; Al 2.45 -4.55 5.90; Al 4.41 -2.16 -6.13; Al -6.13 4.87 0.98; N 1.11 0.90 7.79; Al -0.66 -5.30 5.88; Al -4.27 2.84 -6.10; N -1.99 0.08 7.79; N 0.20 -2.22 7.77; Sc 0.06 5.34 -6.15; N -4.67 4.19 5.37; Al -0.20 -0.41 8.33; Al -5.71 0.36 -6.11; N -6.42 4.68 2.88; N -1.10 3.17 7.80; N 4.23 -5.05 5.39; Al -2.82 5.34 -6.13; Al -1.39 -0.50 -8.49; Al 1.51 -0.50 -8.48; Sc 0.05 2.00 -8.49; Al -7.32 4.57 -1.34; N 3.36 -1.45 7.93; Al 2.89 0.45 8.28; Al 0.67 2.68 8.37; N -2.88 -2.99 7.78; Al -2.43 1.88 8.33; Al 5.59 -3.79 5.86; Al 1.93 -2.80 8.27; N 2.02 3.93 7.79; N 4.27 1.65 7.77; Al 0.06 -3.01 -8.51; Al 7.31 -3.80 -3.78; Al -3.28 -1.20 8.37; Al -1.11 -3.51 8.33; Al -7.75 3.41 3.41; Al -2.83 2.01 -8.48; N -4.21 2.39 7.80; Al 7.38 -4.29 3.39; Al 2.94 2.01 -8.47; N -5.05 -0.69 7.78; N 2.44 -4.57 7.79; N -0.65 -5.30 7.79; Sc -2.83 -3.00 -8.51; Sc 2.96 -3.01 -8.50; Al -4.27 -0.49 -8.49; Al 4.40 -0.49 -8.47; Al -1.38 4.50 -8.49; Al 1.50 4.51 -8.50; Al -7.16 2.84 -6.11; Sc -5.72 5.33 -6.15; Al 5.24 -2.01 8.27; N -7.76 3.42 5.32; N 7.38 -4.29 5.31; Al -5.52 1.10 8.34; N -0.17 -0.39 10.22; N 5.59 -3.80 7.77; Sc -5.72 2.02 -8.49; Al -4.67 4.16 8.36; Al -4.27 4.51 -8.49; N 2.91 0.38 10.18; Al 4.23 -5.05 8.33; N 0.66 2.69 10.30; N -2.43 1.88 10.22; N 1.99 -2.75 10.18; Al 5.85 -2.99 -8.49; Al 3.36 -1.45 10.12; N -3.27 -1.20 10.30; N -1.08 -3.50 10.24; Sc 0.07 -1.36 -10.84; Al 1.14 0.88 10.85; Al 1.48 1.16 -10.84; Al -1.93 0.13 10.84; Al -1.39 1.16 -10.89; Al 0.24 -2.18 10.83; Al -2.83 -1.33 -10.88; Al 2.97 -1.34 -10.84; Al -1.16 3.18 10.83; Al 0.04 3.66 -10.87; N 5.17 -1.99 10.18; Al -2.87 -3.02 10.83; Al -1.40 -3.83 -10.88; Al 1.53 -3.83 -10.88; N -5.52 1.06 10.23; Al 2.04 3.95 10.83; Al -4.29 1.20 -10.87; Al 4.39 1.20 -10.83; Al 4.28 1.61 10.84; Sc -2.83 3.68 -10.83; Sc 2.92 3.69 -10.84; Al -8.62 5.33 -6.14; Al -4.19 2.33 10.84; Al -7.76 3.43 8.34; Al 7.36 -4.29 8.34; Al -7.17 4.51 -8.50; Al 2.43 -4.53 10.84; Al -5.08 -0.71 10.86; N -4.67 4.15 10.29; Al -0.67 -5.29 10.83; N 4.20 -5.04 10.23; Al 4.41 -3.82 -10.90; Sc 5.86 -1.30 -10.83; Al 5.55 -3.79 10.83; Al -5.73 3.68 -10.89; Al 0.05 0.29 -13.24; N -7.76 3.42 10.24; N 7.35 -4.28 10.24; Sc 2.94 0.34 -13.13; Al 1.55 -2.15 -13.21; Sc -2.89 0.34 -13.22; Al -1.38 -2.16 -13.31; Al 1.49 2.79 -13.21; Al 7.29 -3.82 -10.88; Al -1.43 2.81 -13.28; Al 4.44 -2.14 -13.24; Al 4.35 2.87 -13.24; Sc 0.09 5.30 -13.22; Al -4.29 2.90 -13.28; Al 5.80 0.37 -13.21; Al -2.78 5.33 -13.28; Al 2.94 5.33 -13.31; Al 7.27 -2.15 -13.32; Sc -5.70 5.39 -13.21"}, "notes_on_the_results": {"doubts": ["The clean interface is only metastable. "]}, "run_times": ["relaxations with the learned potential PET-MAD, which propose the guest's sites, 4 runs (108 to 212 atoms): 180 to 666 s each on 16 vCPUs (AMD EPYC, Intel Xeon).", "r²SCAN relaxation, 11 runs (108 to 213 atoms): 79 to 482 s each on 8 vCPUs (AMD EPYC, Intel Xeon).", "r²SCAN single point, with a search for lower electronic states, in the DFT code, 2 runs (108 to 109 atoms): 355 to 360 s each on 8 vCPUs (AMD EPYC).", "PBEsol stresses of the perfect crystal, for its lattice, in the DFT code (4 atoms): 5 s on 16 vCPUs (AMD EPYC).", "PBEsol single point, with a search for lower electronic states, in the DFT code, 2 runs (108 to 109 atoms): 137 to 146 s each on 8 vCPUs (AMD EPYC).", "RPBE stresses of the perfect crystal, for its lattice, in the DFT code (4 atoms): 5 s on 16 vCPUs (AMD EPYC).", "RPBE single point, with a search for lower electronic states, in the DFT code, 2 runs (108 to 109 atoms): 147 to 166 s each on 8 vCPUs (AMD EPYC).", "r²SCAN single point, with a search for lower electronic states, in the DFT code, 7 runs (212 to 213 atoms): 602 to 1,304 s each on 16 vCPUs (AMD EPYC, Intel Xeon).", "PBEsol single point, with a search for lower electronic states, in the DFT code (213 atoms): 284 s on 16 vCPUs (AMD EPYC).", "PBEsol single point, with a search for lower electronic states, in the DFT code, 5 runs (212 to 213 atoms): 20 to 82 s each on one H200.", "RPBE single point, with a search for lower electronic states, in the DFT code (213 atoms): 362 s on 16 vCPUs (AMD EPYC).", "RPBE single point, with a search for lower electronic states, in the DFT code, 5 runs (212 to 213 atoms): 22 to 90 s each on one H200.", "r²SCAN relaxation (212 atoms): 701 s on 16 vCPUs (AMD EPYC).", "r²SCAN relaxation, 26 runs (212 to 213 atoms): 26 to 89 s each on one H200.", "r²SCAN single point, with a search for lower electronic states, in the DFT code, 5 runs (212 to 213 atoms): 72 to 126 s each on one H200.", "r²SCAN relaxation, 3 runs (212 to 213 atoms): 39 to 45 s each on one H100."]}